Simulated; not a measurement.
{"formula": "SrLa2SnN4", "space_group": "Cmcm", "property": "elastic stiffness", "method": {"name": "r²SCAN, from the stresses under strains of about 1% with the atoms relaxed, at 0 K", "program": "dft", "known_error": "In our tests of r²SCAN on semiconductors and insulators without moments, the bulk modulus was typically 6% from the measured one (167 crystals), and the shear modulus 4%, mostly too high (57)."}, "notes": ["The constants are the independent ones, in Voigt's notation, with x along a and y in the plane of a and b.", "The first three moduli are a polycrystal's, as Hill's means of Reuss's and Voigt's bounds, and they give the sound speeds and the Debye temperature. The hydrostatic bulk modulus is a single crystal's, in the limit of zero pressure. The minimum conductivity is Cahill's estimate of what vibrations alone would carry in the same solid fully disordered, at high temperature, and isn't the crystal's.", "An elastically stable crystal can still have unstable vibrations.", "The values leave out spin–orbit coupling."], "structure": {"cell": {"a": 3.638, "b": 12.597, "c": 12.733}, "sites": [["Sr", "4c", 0, 0.1053, 0.25], ["La", "8f", 0, 0.3707, 0.0334], ["Sn", "4c", 0, 0.837, 0.25], ["N", "4a", 0, 0, 0], ["N", "4c", 0, 0.4331, 0.25], ["N", "8f", 0, 0.2617, 0.6224]], "relaxed_in": "r²SCAN", "starting_structure": "a calculated one from the Alexandria database"}, "values": {"bulk_modulus_GPa": 102, "shear_modulus_GPa": 42.9, "young_modulus_GPa": 113, "poisson_ratio": 0.32, "elastically_stable": true, "elastic_constants_GPa": {"C11": 196, "C12": 53.6, "C13": 63.7, "C22": 191, "C23": 54.5, "C33": 185, "C44": 18.6, "C55": 57.5, "C66": 31.5}, "density_g_per_cm3": 6.15, "hydrostatic_bulk_modulus_GPa": 102, "bulk_modulus_bounds_GPa": [102, 102], "shear_modulus_bounds_GPa": [37.6, 48.2], "universal_anisotropy_index": 1.4, "bulk_over_shear_modulus": 2.37, "young_moduli_along_x_y_z_GPa": [167, 168, 157], "linear_compressibilities_along_x_y_z_per_TPa": [3.09, 3.41, 3.33], "longitudinal_sound_speed_km_per_s": 5.08, "transverse_sound_speed_km_per_s": 2.64, "mean_sound_speed_km_per_s": 2.96, "debye_temperature_K": 334, "minimum_lattice_thermal_conductivity_W_per_m_K": 0.83}, "ground_state": {"method": "r²SCAN", "program": "dft", "energy_above_hull_meV_per_atom": 73, "magnetic_order": "none"}, "notes_on_the_results": {"notes": ["The remaining notes are on the crystal's structure and ground state.", "At its size, the gap in r²SCAN is typically 20 to 40% too narrow, by our tests, and can be under half the real one."]}, "run_times": {"this_property": ["r²SCAN relaxation in a fixed cell for the elastic constants, 7 runs (16 atoms, 192 k-points): from 9 s (1 step) to 89 s (6 steps) on 16 vCPUs, summing to 4.4 min.", "r²SCAN single point for the elastic constants (16 atoms, 192 k-points): 25 s on 4 vCPUs (AMD EPYC).", "Together these used 72 vCPU-minutes."]}}